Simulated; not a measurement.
{"formula": "AuAsSe", "space_group": "P1", "property": "plasma frequency and Fermi velocity", "method": {"name": "r²SCAN", "program": "The DFT code and BoltzTraP2 26.3.1", "known_error": "In our tests on 28 metals, its plasma frequencies missed the measured ones by 13% in the median and were mostly too high, most of all in the magnets Fe and FeSn, at 1.7 and 2.6 times the measured."}, "notes": ["BoltzTraP2 interpolated the bands from 882 irreducible k-points. The sums over the Fermi surface are at 300 K, without spin–orbit coupling. The plasma frequency is Drude's, unscreened. All electrons are taken to have one mean free path λ, which isn't calculated. Correlations that make electrons heavier are left out.", "The remaining notes are on the crystal's structure and ground state.", "The crystal lies 107 meV per atom above another structure of this formula, one from our own calculations in space group Pbca."], "caution": "Some of these results are doubtful; see the notes after them.", "structure": {"cell": {"a": 4.56, "b": 5.484, "c": 5.929, "alpha": 91.88, "beta": 108.95, "gamma": 102.67}, "sites": [["Au", "1a", 0, 0, 0], ["Au", "1a", 0.3057, 0.5525, 0.6572], ["As", "1a", 0.2543, 0.0371, 0.6865], ["As", "1a", 0.5389, 0.5416, 0.338], ["Se", "1a", 0.0589, 0.5144, 0.9878], ["Se", "1a", 0.7668, 0.9905, 0.3393]], "relaxed_in": "r²SCAN", "starting_structure": "a calculated one from the Alexandria database"}, "values": {"plasma_frequency_eV": 4.68, "rms_fermi_velocity_1e5_m_per_s": 9.36, "resistivity_times_mean_free_path_1e-16_ohm_m2": 22.0, "lowest_plasma_frequency_eV": 1.47, "highest_plasma_frequency_eV": 7.69, "resistivity_times_mean_free_path_along_best_axis_1e-16_ohm_m2": 8.53, "resistivity_times_mean_free_path_along_worst_axis_1e-16_ohm_m2": 176}, "ground_state": {"method": "r²SCAN", "program": "dft", "energy_above_hull_meV_per_atom": 107, "magnetic_order": "none"}, "notes_on_the_results": {"notes": ["The plasma frequency is 7.69 eV along b, 2.11 at 12° from [101] and 1.47 at 16° from [10−1], with a root mean square of 4.68. On their own k-mesh, these sums have 0.22 states per eV and atom at the Fermi level.", "The resistivity times λ is 8.53 × 10⁻¹⁶ Ω m² along b, 73.6 at 12° from [101] and 176 at 15° from [10−1], with a harmonic mean of 22.0.", "Its free electrons move almost only along one direction. Such a metal often opens a gap by a Peierls distortion, which needs a larger cell or less symmetry than the relaxation allows."]}, "run_times": {"this_property": ["r²SCAN single point with band energies, 3 runs (6 atoms, 378 k-points): from 21 s (bands at 320 k-points) to 33 s (bands at 882 k-points) on 16 vCPUs (Intel Xeon), summing to 77 s.", "BoltzTraP2, band interpolation and Boltzmann transport, 2 runs (6 atoms, 3 bands): 4 s (282 irreducible k-points) and 6 s (882 irreducible k-points) on 4 vCPUs (AMD EPYC).", "Together these used 21 vCPU-minutes."]}}